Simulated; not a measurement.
{"formula": "Ag2Au5Al", "space_group": "Pbam", "property": "optical response and colour of a metal", "method": {"name": "r²SCAN", "program": "dft", "known_error": "In our tests on 21 metals, its reflectance near 633 nm missed the measured one by 4 percentage points in the median, but by 19 to 28 in copper, TiN and AuAl₂, and in an earlier test by 38 in VN."}, "notes": ["The spectrum is that of independent particles, without local fields or spin–orbit coupling. The free electrons' damping isn't calculated, but taken as 0.1 eV. The transitions between bands are smeared by 0.1 eV, and their lifetimes, which would smooth peaks and dips, are left out.", "A reflectance is a flat surface's at normal incidence, and the colour is that of its mirror reflection in daylight. They and ε are means over polarisations. The film is free-standing and has that mean ε, and the sunlight is AM1.5G. The sphere is far smaller than the wavelength, and a value for a range is a mean over photon energy.", "r²SCAN puts the filled d bands of Ag and Au too high, so any transitions from them begin too low, in a true metal by some tenths of an eV.", "The lowest plasmon is taken as the first energy at which ε₁ rises through zero with an ε₂ under 2, or under 5 if that zero is sharp."], "structure": {"cell": {"a": 5.638, "b": 11.279, "c": 4.325}, "sites": [["Ag", "4g", 0.1851, 0.1444, 0], ["Au", "2b", 0, 0, 0.5], ["Au", "4g", 0.1922, 0.4015, 0], ["Au", "4h", 0.0364, 0.7322, 0.5], ["Al", "2d", 0, 0.5, 0.5]], "relaxed_in": "r²SCAN", "starting_structure": "a calculated one from the Alexandria database"}, "values": {"unscreened_plasma_energy_of_free_electrons_eV": 6.58, "least_unscreened_plasma_energy_over_polarisations_eV": 6.01, "polarisation_of_plasmon_and_onset": "along c", "lowest_plasmon_eV": null, "interband_onset_eV": null, "reflectance_percent": {"450 nm": 60, "550 nm": 72, "633 nm": 77, "650 nm": 78}, "permittivity_at_633_nm": {"ε1": -15, "ε2": 9.7}, "interband_ε2": {"0.5 eV": 148, "0.75 eV": 55, "1 eV": 29, "1.25 eV": 15, "1.5 eV": 11, "2 eV": 9.0, "3 eV": 6.4, "5 eV": 4.6}, "plasmonic_quality_−ε1/ε2_at_633_nm": 1.5, "colour_CIELAB": {"L*": 88, "a*": -1, "b*": 10, "C*": 10}, "sunlight_absorbed_by_an_opaque_piece_percent": 21, "daylight_through_a_10_nm_film_percent": 37, "width_of_hyperbolic_range_eV": 0.0, "absorption_of_a_small_sphere_in_water_um2_per_um3": {"400 to 700 nm": 27, "700 to 1350 nm": 1.9}, "mean_interband_ε2_from_800_to_2500_nm": 41}, "ground_state": {"method": "r²SCAN", "program": "dft", "energy_above_hull_meV_per_atom": 20, "magnetic_order": "none"}, "notes_on_the_results": {"notes": ["The free electrons' plasma energy is 6.58 eV (6.5 along a, 6.0 along b and 7.2 along c). The plasmon is given for light polarised along c, where the crystal conducts best. That polarisation's ε₁ first rises through zero at 5.79 eV, but with an ε₂ of 4.0 that is too damped to count as a plasmon. With such a loss a zero counts only if its width is under a fifth of its energy, and this one's width is more than that energy. That polarisation has no plasmon up to 22 eV.", "For light polarised along c, the ε₂ of the transitions between bands is already over 1 at 0.3 eV, the lowest energy that is looked at, so no onset is given.", "At 633 nm, depending on the polarisation, it reflects 79% along a, 75% along b and 78% along c, a contrast of 3 points by the unrounded values.", "The absorption of a small sphere of it in water has no strong, clear peak between 0.5 and 5 eV, but rises to 81 μm² per μm³ by 5 eV. The sphere's plasmon needs ε₁ near −3.5 and a small ε₂.", "From 5.80 eV to 6.10 eV, ε₁ is negative for one polarisation and positive for another, and that is the widest of several such stretches. But to count as hyperbolic it has to be larger in size than ε₂ in both, and no such range is 0.05 eV wide. Within that stretch it comes nearest at 5.92 eV, where ε is −0.06 + 4.1i along a, −0.02 + 4.3i along b and 0.12 + 4.0i along c."]}, "run_times": {"this_property": ["r²SCAN single point with independent-particle optics (16 atoms, 216 k-points, 222 bands, k·p interpolation between the k-points): 6.1 min on 4 vCPUs (Intel Xeon)."]}}